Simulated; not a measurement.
{"formula": "La2Au4AlSi3", "space_group": "P-4m2", "property": "Mössbauer parameters", "of": {"nucleus": "197Au"}, "method": {"name": "r²SCAN", "program": "dft", "known_error": "Those of linear gold(I) were 11 to 38% too small, and those of square-planar gold(III) up to 1.9 mm/s off, most of all where the measured one is near zero."}, "notes": ["Spin–orbit coupling is left out, which can move the gradients at and beside Au. In our tests it moved some heavy elements' by next to nothing, and Bi's in Bi₂Se₃ by over half.", "The line was fitted to shifts from −1.47 to +2.45 mm/s, so one outside that range may be further off."], "values": {"sites": {"Au1": {"isomer_shift_mm_per_s": null, "quadrupole_splitting_mm_per_s": -1.76, "Vzz_1e21_V_per_m2": -16.6, "asymmetry": 0, "Vzz_axis": "along c"}, "Au2": {"isomer_shift_mm_per_s": null, "quadrupole_splitting_mm_per_s": -1.71, "Vzz_1e21_V_per_m2": -16.1, "asymmetry": 0, "Vzz_axis": "along c"}, "Au3": {"isomer_shift_mm_per_s": null, "quadrupole_splitting_mm_per_s": 0.41, "Vzz_1e21_V_per_m2": 3.82, "asymmetry": 0.23, "Vzz_axis": "at right angles to c"}}}, "structure": {"cell": {"a": 4.354, "c": 10.455}, "sites": [["La", "2g", 0, 0.5, 0.2445], ["Au", "1a", 0, 0, 0], ["Au", "1b", 0.5, 0.5, 0], ["Au", "2g", 0, 0.5, 0.6287], ["Al", "1c", 0.5, 0.5, 0.5], ["Si", "1d", 0, 0, 0.5], ["Si", "2g", 0, 0.5, 0.867]], "relaxed_in": "r²SCAN", "starting_structure": "a calculated one from the Alexandria database"}, "ground_state": {"method": "r²SCAN", "program": "dft", "energy_above_hull_meV_per_atom": 10, "magnetic_order": "none"}, "notes_on_the_results": {"notes": ["The parameters are for atoms at rest. Velocities are for the γ ray of 77.3 keV. The splitting has the sign of eQVzz, for the ground level's tabulated quadrupole moment Q of +547 mb (Stone, IAEA, INDC(NDS)-0833, 2021). A site's number counts its element's sites in the structure's order.", "At Au1 the isomer shift comes out as +2.62 mm/s.", "At Au2 the isomer shift comes out as +2.62 mm/s.", "At Au3 the isomer shift comes out as +4.67 mm/s.", "By Löwdin's projections in the DFT code, Au1's d orbitals hold 9.56 electrons, and dxy + dx²−y² − (dxz + dyz)/2 − dz² is +0.04, with z along the axis of Vzz; Au2's d orbitals hold 9.56 electrons, and dxy + dx²−y² − (dxz + dyz)/2 − dz² is +0.03, with z along the axis of Vzz; Au3's d orbitals hold 9.49 electrons, and dxy + dx²−y² − (dxz + dyz)/2 − dz² is +0.01, with z along the axis of Vzz. These counts move charge from anions to cations, so they compare only between sites with like neighbours, and to about 0.03 electron. A positive imbalance makes Vzz more positive, but uneven p orbitals, which aren't counted, often outweigh it.", "The isomer shift is against a source in Pt, from the density at the nucleus by a straight line that is fitted to the measured shifts of 12 sites. It misses those by nearly a fifth of their range, so the shift isn't given as a value."]}, "run_times": {"this_property": ["r²SCAN single point with electric field gradients (10 atoms, 1,960 k-points): 1.7 min on 4 vCPUs (Intel Xeon).", "r²SCAN single point with electric field gradients on a coarser k-mesh as a check (10 atoms, 968 k-points): 41 s on 4 vCPUs (Intel Xeon).", "r²SCAN single point (10 atoms, 432 k-points): 29 s on 4 vCPUs (AMD EPYC).", "Together these used 12 vCPU-minutes."]}}